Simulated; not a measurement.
{"formula": "MgAgAu2Zn2", "space_group": "P-3m1", "property": "orbital make-up of the electronic states", "method": {"name": "r²SCAN, with Löwdin's projections of the states", "program": "our DFT code", "known_error": "In our tests on 61 crystals, our DFT code and VASP agreed within 0.05 eV on a centre and 1 point on a share nine times in ten, but another choice of orbitals often changes a share by 10 to 60% of itself, and typically moves a centre by 0.1 eV, or by 0.3 for an early metal's d and 0.7 for a metal's p."}, "notes": ["Our DFT code projects the states on free atoms' orbitals, made orthogonal by Löwdin's method, and our own script averages over energy, so counts and shares are approximate.", "A shell's centre is the mean energy of the middle 80% of its filled states, over all its element's atoms, and its marks are the means around their 10% and 90% points. Its count includes its share of the bonds, so a formally empty shell has one too.", "In our tests against measurement (in arXiv:1505.05245 and arXiv:2007.11150), r²SCAN put the d states of Zn and Cd 1.6 to 3.2 eV too high.", "Energies are from the Fermi level, and states are counted down to −12 eV, or −17 for Zn 3d. A shell may have gaps between its marks, so its centre is a mean and needn't be a level. Weight in a distant band can pull a mark far out, and the centre too.", "Densities of states are of both spins, and are converged to about 5%, except beside narrow peaks and in dips. Those at the Fermi level are averaged over about 0.1 eV, so beside a steep edge they take in its tail.", "These states are calculated without spin–orbit coupling, which would split Au 5d."], "caution": "Some of these results are doubtful; see the notes after them.", "structure": {"cell": {"a": 4.493, "c": 5.632}, "sites": [["Mg", "1a", 0, 0, 0], ["Ag", "1b", 0, 0, 0.5], ["Au", "2d", "1/3", "2/3", 0.2329], ["Zn", "2d", "1/3", "2/3", 0.7233]], "relaxed_in": "r²SCAN", "starting_structure": "a calculated one from the Alexandria database"}, "values": {"filled_shells": {"Ag 4d": {"electrons_per_atom": 9.9, "centre_eV": -5.17, "lower_mark_eV": -6.5, "upper_mark_eV": -4.0}, "Au 5d": {"electrons_per_atom": 9.8, "centre_eV": -5.03, "lower_mark_eV": -6.8, "upper_mark_eV": -3.9}, "Zn 3d": {"electrons_per_atom": 10.0, "centre_eV": -7.7, "lower_mark_eV": -8.0, "upper_mark_eV": -6.7}}, "states_at_the_fermi_level_per_eV_per_atom": 0.24, "mean_states_per_eV_per_atom_in_ranges_from_the_fermi_level": {"−1.5 to 0 eV": 0.27, "−0.3 to 0 eV": 0.25, "0 to 0.3 eV": 0.22, "0 to 1.5 eV": 0.23}, "shares_at_the_fermi_level_percent": {"Au 5d": 6, "Ag 4d": 2, "Zn 3d": 1, "the rest": 90}, "states_at_the_fermi_level_per_eV_per_atom_of_its_element": {"Ag 4d": 0.036, "Au 5d": 0.046, "Zn 3d": 0.005}}, "ground_state": {"method": "r²SCAN", "program": "our DFT code", "energy_above_hull_meV_per_atom": 0, "magnetic_order": "none"}, "notes_on_the_results": {"notes": ["Within 1.5 eV of the Fermi level the density of states, per eV and atom and averaged over about 0.1 eV, is highest (0.29) at −0.75 eV. Within 1.5 eV of the Fermi level it is lowest (0.21) at the upper end of that range.", "The rest of the states lies in shells that aren't named, such as most elements' outer s, or in no orbital, as between the atoms. At the Fermi level it is so large that the named shells are a poor description. Most metals' empty p shells aren't projected on, so their neighbours' counts and shares take in part of that weight."]}, "run_times": {"this_property": ["Our DFT code, r²SCAN single point with density of states (6 atoms, 567 k-points, 3,468-point k-mesh for the density of states): 13 s on 16 vCPUs (AMD EPYC)."]}}